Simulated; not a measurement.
{"formula": "SiS2", "space_group": "Ibam", "property": "relaxed structure and ground state", "method": {"name": "rev-vdW-DF2", "program": "VASP 6.6.1", "in_general": "The crystal is relaxed with density functional theory in VASP, a plane-wave PAW code, using rev-vdW-DF2, a nonlocal van der Waals functional, with spin. DFT starts from a learned potential's guess (PET-MAD or PET-OMat) where that lies near the starting structure, and from the starting structure too where the guess goes far. A few collinear magnetic orders are tried wherever a moment survives, and the relaxation keeps the starting symmetry unless such an order lowers it. All this is at 0 K, for perfectly ordered crystals, without zero-point energy, spin–orbit coupling or a Hubbard U. VASP gives the energies, forces and stresses, and our own optimiser moves the atoms and the cell, with the stress corrected for the finite cutoff."}, "structure": {"cell": {"a": 5.494, "b": 9.508, "c": 5.57}, "sites": [["Si", "4a", 0, 0, 0.25], ["S", "8j", 0.2145, 0.1195, 0]], "relaxed_in": "rev-vdW-DF2", "starting_structure": "a measured one from the Crystallography Open Database", "before_relaxation": {"space_group": "Ibam", "cell": {"a": 5.6, "b": 9.55, "c": 5.53}, "sites": [["Si", "4a", 0, 0, 0.25], ["S", "8j", 0.208, 0.119, 0]]}}, "values": {"volume_Å3_per_atom": 24.24, "density_g_per_cm3": 2.11, "formation_energy_eV_per_atom": -0.658, "band_gap_eV": 2.56, "least_direct_gap_eV": 2.89, "magnetic_order": "none"}, "measured": ["Measured at an unlisted temperature: a = 5.600 Å, b = 9.550 Å and c = 5.530 Å (Zintl and Loosen, Zeitschrift für Physikalische Chemie, 1935; COD 1010272). Cells that old were often given in kX units, and so may be 0.2% too short. The relaxed volume is 1.6% smaller. In the measured cell, the relaxed fractional coordinates put every atom within 0.04 Å of its measured place."], "notes_on_the_results": {"notes": ["Relaxed SiS₂: space group Ibam, 6 atoms in the primitive cell, 24.24 Å³ per atom, 2.11 g/cm³", "Neighbours: Si has 4 S at 2.15 Å [SiS₄ tetrahedron, angles 99 to 116°]. S has 2 Si at 2.15 Å (81° apart). The shortest Si–Si distance is 2.78 Å.", "The strongest bonds, judged by their lengths, form chains, and the shortest contact between those is S–S at 3.70 Å.", "Formation energy: −0.658 eV per atom, from Si (space group Fd-3m) and orthorhombic S₈ (space group Fddd).", "Magnetism: no moments survive from a start with parallel spins.", "Band gap (rev-vdW-DF2): 2.56 eV, indirect, from a point near k = (0.55, 0, 0) to a point near k = (0, 1, 0.06). The least direct gap is 2.89 eV, at the zone-boundary point k = (0, 1, 0). Here k is in the reciprocal axes of the conventional cell."]}, "run_times": {"this_calculation": ["VASP, rev-vdW-DF2 single point (6 atoms, 32 k-points, spin-polarised, light settings): 21 s on 16 vCPUs (AMD EPYC).", "The learned potential PET-OMat, finite-difference Hessian to precondition DFT's relaxation, 2 runs (6 atoms): 9 to 13 s each on 4 vCPUs (AMD EPYC).", "VASP, rev-vdW-DF2 relaxation, 2 runs (6 atoms): 67 s (128 k-points, 3 steps) and 84 s (32 k-points, 6 steps) on 16 vCPUs (AMD EPYC).", "VASP, rev-vdW-DF2 single point with band energies (6 atoms, 72 k-points, bands at 107 k-points): 37 s on 16 vCPUs (AMD EPYC).", "Together these used 57 vCPU-minutes."]}}